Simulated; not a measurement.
{"formula": "Pd2P2O7", "space_group": "C2/m", "property": "orbital make-up of the electronic states", "method": {"name": "r²SCAN, with Löwdin's projections of the states", "program": "our DFT code", "known_error": "In our tests on 61 crystals, our DFT code and VASP agreed within 0.05 eV on a centre and 1 point on a share nine times in ten, but another choice of orbitals often changes a share by 10 to 60% of itself, and typically moves a centre by 0.1 eV, or by 0.3 for an early metal's d and 0.7 for a metal's p."}, "notes": ["Our DFT code projects the states on free atoms' orbitals, made orthogonal by Löwdin's method, and our own script averages over energy, so counts and shares are approximate.", "A shell's centre is the mean energy of the middle 80% of its filled states, over all its element's atoms, and its marks are the means around their 10% and 90% points. Its count includes its share of the bonds, so a formally empty shell has one too.", "What a shell has below the lowest energy that is counted, as in the 2s bands of N, O and F, is left out, so its count can be short.", "Energies are from the valence-band top, and states are counted down to −12 eV. A shell may have gaps between its marks, so its centre is a mean and needn't be a level. Weight in a distant band can pull a mark far out, and the centre too.", "The shares of the highest filled and the lowest empty state are means over any states that are degenerate with them. Those within 0.3 eV can differ, since a flatter band nearby can outweigh that state.", "The rest of the states lies in shells that aren't named, such as most elements' outer s, or in no orbital, as between the atoms. Most metals' empty p shells aren't projected on, so their neighbours' counts and shares take in part of that weight."], "caution": "The crystal's structure or ground state is in some doubt; see the notes after the results.", "values": {"filled_shells": {"Pd 4d": {"electrons_per_atom": 8.5, "centre_eV": -1.5, "lower_mark_eV": -5.6, "upper_mark_eV": -0.3}, "P 3p": {"electrons_per_atom": 1.0, "centre_eV": -6.54, "lower_mark_eV": -8.7, "upper_mark_eV": -2.5}, "O 2p": {"electrons_per_atom": 4.8, "centre_eV": -4.58, "lower_mark_eV": -7.9, "upper_mark_eV": -1.6}}, "shares_within_0.3_eV_of_the_valence_band_top_percent": {"Pd 4d": 70, "O 2p": 23, "P 3p": 1, "the rest": 7}, "shares_within_0.3_eV_of_the_conduction_band_bottom_percent": {"Pd 4d": 64, "O 2p": 18, "P 3p": 3, "the rest": 16}, "shares_of_the_highest_filled_state_percent": {"Pd 4d": 63, "O 2p": 32, "the rest": 5}, "shares_of_the_lowest_empty_state_percent": {"Pd 4d": 66, "O 2p": 14, "P 3p": 3, "the rest": 17}}, "structure": {"cell": {"a": 7.978, "b": 8.468, "c": 4.498, "beta": 113.31}, "sites": [["Pd", "4g", 0, 0.3137, 0], ["P", "4i", 0.1746, 0, 0.4175], ["O", "2c", 0, 0, 0.5], ["O", "4i", 0.342, 0, 0.7476], ["O", "8j", 0.1802, 0.1491, 0.2387]], "relaxed_in": "r²SCAN", "starting_structure": "a calculated one from the Open Quantum Materials Database"}, "ground_state": {"method": "r²SCAN", "program": "our DFT code", "energy_above_hull_meV_per_atom": 46, "magnetic_order": "none"}, "notes_on_the_results": {"notes": ["The remaining notes are on the crystal's structure and ground state.", "The crystal's relaxation began in space group C2 with 11 atoms in the primitive cell, and ended within 0.03 Å of the higher symmetry of space group C2/m.", "The crystal lies 46 meV per atom above another structure of this formula, one from the Materials Project in space group C2/c.", "In our tests on compounds of Rh, Ir, Pd, Pt or Au with oxygen or a halogen, so narrow a gap in r²SCAN was typically 45 to 65% narrower than HSE06's, which may itself be too wide."]}, "run_times": {"this_property": ["Our DFT code, r²SCAN single point with density of states (11 atoms, 150 k-points, 1,400-point k-mesh for the density of states): 53 s on 16 vCPUs (Intel Xeon)."]}}